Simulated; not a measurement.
{"formula": "SrCuInTe3", "space_group": "P2_1/m", "property": "Bader charges", "method": {"name": "r²SCAN+rVV10, with Bader's analysis of the density", "program": "our DFT code", "known_error": "In our tests on over 100 crystals, our DFT code's and VASP's mean charges of an element differed by 0.01 e in the median, and by about 0.3 e at most, in perchlorates, where our DFT code's match a calculation with all the electrons."}, "notes": ["Sites are numbered by element in the order of the structure's list, and are given only where an element's atoms differ by 0.05 e or more.", "A Bader charge is not an oxidation state: in a salt it's usually smaller, and in an alloy it also counts how the atoms share the space.", "Our own script averages the atoms' charges, and gives any maximum of the density on a bond between two like atoms of a non-metal or metalloid to those atoms.", "The values leave out spin–orbit coupling.", "The remaining notes are on the crystal's structure and ground state.", "r²SCAN+rVV10 puts Cu's and Ag's filled d levels too high, so such a compound's gap is typically 0.6 to 1.1 eV too narrow, and can close."], "values": {"mean_charges_e": {"Sr": 1.47, "Cu": 0.14, "In": 0.97, "Te": -0.86}, "charges_of_unlike_sites_e": {"Te1": -0.98, "Te2": -0.87, "Te3": -0.72}, "mean_basin_volumes_Å3": {"Sr": 20.5, "Cu": 15.0, "In": 19.2, "Te": 41.1}}, "structure": {"cell": {"a": 9.073, "b": 4.325, "c": 9.345, "beta": 103.49}, "sites": [["Sr", "2e", 0.1765, 0.25, 0.246], ["Cu", "2e", 0.061, 0.25, 0.5655], ["In", "2e", 0.6655, 0.25, 0.1501], ["Te", "2e", 0.1081, 0.25, 0.8617], ["Te", "2e", 0.566, 0.25, 0.8345], ["Te", "2e", 0.7698, 0.25, 0.4692]], "relaxed_in": "r²SCAN+rVV10", "starting_structure": "a calculated one from the Open Quantum Materials Database"}, "ground_state": {"method": "r²SCAN+rVV10", "program": "our DFT code", "energy_above_hull_meV_per_atom": 84, "magnetic_order": "none"}, "run_times": {"this_property": ["Our DFT code, r²SCAN+rVV10 single point with Bader charges (12 atoms, 100 k-points): 16 s on 16 vCPUs (AMD EPYC)."]}}